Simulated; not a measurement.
{"series": "ring-C5* (ring-C5 is a ring of bare carbon atoms, C5), on the clean faces of conductors", "what_changes": "the face", "about": "These values are gathered from the members' own records, and the series may have further members that aren't given here. A pair of members is compared in the methods that have both. The methods disagree on it if two put it in opposite orders, each by more than any stated margin, and it's otherwise too close to tell if one is within that margin. Signs are counted likewise. A percentage is null where the mean size is within the margin. Agreement between methods doesn't show that they're right.", "quantities": [{"quantity": "the energy of 5 CH4(g) → ring-C5* + 10 H2(g), in eV", "methods_and_checks": ["Plane-wave PAW DFT. rev-vdW-DF2 made the structures and vibrations, from starts that learned potentials proposed, and r²SCAN+rVV10, optB88-vdW and RPBE are single points on those structures. optB88-vdW is close kin to rev-vdW-DF2, so their agreement shows little, and RPBE has no dispersion, so it binds large fragments too weakly. A star marks what is adsorbed. Each fragment is alone in its cell on a clean face, where a film that grows is crowded and rough. Energies are electronic, with no zero-point energy unless they say so. Against 9 binding energies of H, O and small molecules on Ru, Rh and Ir, derived from measurements, the mean absolute error was 0.33 eV (29% of the mean size) in rev-vdW-DF2, 0.49 (43%) in r²SCAN+rVV10, 0.33 (29%) in optB88-vdW and 0.29 (25%) in RPBE. In rev-vdW-DF2, all of them were too strong. RPBE's error is mostly that of NH₃ and two alkanes, which it binds too weakly or not at all. In rev-vdW-DF2, 7 differences between them of over 0.2 eV (0.61 on average) were 25% off, and 100% had the right sign. So rev-vdW-DF2 missed our pass mark (0.2 eV and 25%, with differences under 50% off and 85% right in sign). Trends between faces are barely tested. No measured case had a halogen, a precursor or a large ligand, or was on Mo or a compound. No measured case had B, Si, P, a bare cluster or a C–C scission, and the error in an energy of formation grows with each atom."], "members": [{"member": "Ir(111)", "rev-vdW-DF2": 10.21, "r²SCAN+rVV10": 10.96, "optB88-vdW": 10.5, "RPBE": 11.84}, {"member": "Ir(211)", "rev-vdW-DF2": 8.99, "r²SCAN+rVV10": 9.76, "optB88-vdW": 9.23, "RPBE": 10.66}, {"member": "Mo(110)", "rev-vdW-DF2": 6.97, "r²SCAN+rVV10": 7.72, "optB88-vdW": 7.19, "RPBE": 8.53}, {"member": "Mo(321)", "rev-vdW-DF2": 7.25, "r²SCAN+rVV10": 8.01, "optB88-vdW": 7.53, "RPBE": 8.88}, {"member": "Rh(111)", "rev-vdW-DF2": 10.11, "r²SCAN+rVV10": 10.87, "optB88-vdW": 10.38, "RPBE": 11.78}, {"member": "Rh(211)", "note": "It moves an atom of the slab by 1.55 Å, so it doesn't simply lie on the face as that was cut.", "rev-vdW-DF2": 8.98, "r²SCAN+rVV10": 9.73, "optB88-vdW": 9.12, "RPBE": 10.61}, {"member": "Ru(0001)", "rev-vdW-DF2": 8.92, "r²SCAN+rVV10": 9.74, "optB88-vdW": 9.23, "RPBE": 10.56}, {"member": "Ru(10-15)", "rev-vdW-DF2": 8.52, "r²SCAN+rVV10": 9.37, "optB88-vdW": 8.73, "RPBE": 10.18}], "agreement": {"margin": 0.05, "all methods but RPBE": {"on_each_member's_sign": {"agree": 8, "disagree": 0}, "on_each_pair's_order": {"agree": 25, "disagree": 1, "too_close_to_tell": 2}}, "all methods": {"on_each_member's_sign": {"agree": 8, "disagree": 0}, "on_each_pair's_order": {"agree": 25, "disagree": 1, "too_close_to_tell": 2}}, "r²SCAN+rVV10 against rev-vdW-DF2": {"on_each_member's_sign": {"agree": 8, "disagree": 0}, "on_each_pair's_order": {"agree": 25, "disagree": 0, "too_close_to_tell": 3}, "mean_difference": 0.776, "mean_absolute_difference_as_percent_of_the_mean_size": 8.9, "mean_absolute_difference_in_changes_between_members_as_percent_of_their_mean_size": 2.9}, "optB88-vdW against rev-vdW-DF2": {"on_each_member's_sign": {"agree": 8, "disagree": 0}, "on_each_pair's_order": {"agree": 25, "disagree": 1, "too_close_to_tell": 2}, "mean_difference": 0.245, "mean_absolute_difference_as_percent_of_the_mean_size": 2.8, "mean_absolute_difference_in_changes_between_members_as_percent_of_their_mean_size": 4.7}, "RPBE against rev-vdW-DF2": {"on_each_member's_sign": {"agree": 8, "disagree": 0}, "on_each_pair's_order": {"agree": 26, "disagree": 0, "too_close_to_tell": 2}, "mean_difference": 1.64, "mean_absolute_difference_as_percent_of_the_mean_size": 18.7, "mean_absolute_difference_in_changes_between_members_as_percent_of_their_mean_size": 2.8}}}]}